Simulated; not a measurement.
{"series": "one dangling bond's passivants (at H167, a dangling bond on N, backed by three Ga) in a stack of Al₂O₃ on GaN(0001), by the passivant", "what_changes": "the passivant", "about": "These values are gathered from the members' own records, and the series may have further members that aren't given here. A pair of members is compared in the methods that have both. The methods disagree on it if two put it in opposite orders, each by more than any stated margin, and it's otherwise too close to tell if one is within that margin. Signs are counted likewise. A percentage is null where the mean size is within the margin. Agreement between methods doesn't show that they're right.", "quantities": [{"quantity": "the binding energy against the free atoms or radicals, in eV, with the Fermi level at mid-gap in GaN", "methods_and_checks": ["Plane-wave PAW DFT, with waves that fade out about a cutoff of 510 eV and end at 561, the one k-point (¼, ¼, ¼) and 0.01 eV of Gaussian smearing. The meta-GGA r²SCAN and the screened hybrid HSE06 each relaxed all the atoms, at a fixed lattice. The learned potential PET-MAD proposed the forms. Each defect is in its lowest held charge, and a group such as OH is whole unless a note says otherwise. A layer's band edges are calculated apart, in the same functional on a k-mesh, and lined up by the potential at its inner atoms. They are the bulk material's, and lack a thin layer's confinement, though a monolayer's are those of the lone sheet. A crystal's have r²SCAN's shift from spin–orbit coupling, which nothing else has, and a glass's lie in the tails of its bands. Against 10 measured activation energies of H₂'s reaction with dangling bonds and of the H's loss, with zero-point terms, HSE06 was 0.35 eV off on average (16% of their size). That missed our marks, but beat predicting no change between like cases. The others' mean misses were: HISS 0.36 eV (17%), r²SCAN 0.39 eV (18%). At the Si and Ge of a channel, its barriers counted from H₂ in the gas were on average 0.33 eV too low (21%), and its energies to free an H atom 0.48 eV too high (18%). Some of the measured barriers count from H₂ dissolved in the oxide, which could move that first error by 0.1 eV (6%) either way. Those are all in Si, SiGe, SiC or SiO₂, and no other material's, passivant's or step's energy was checked. r²SCAN's anharmonic X–H stretches were on average 2.6% from 12 measured ones, some of them on free surfaces. That failed our check, as it did no better between like cases than predicting no change. Against 10 measured levels of dangling bonds at Si and SiC under SiO₂, HSE06 was 0.58 eV off on average (28% of the gap). That failed our check, as it did no better between like cases than predicting no change. On Si its +1/0 levels were on average 0.31 eV too low (28%), and its 0/−1 levels 0.13 eV too high (12%). On SiC those of a C adatom over a second-layer C, which may not be the measured centre, were 2.01 eV too high (62%). On the hollow site, which was tried afterwards, its +1/0 level was 0.43 eV too low (13%), and its 0/−1 level 0.92 eV too high (28%). Against 46 measured levels of main-group defects in bulk crystals, placed in the middle of such stacks' channels, HSE06 gave a value for 43, and was 0.13 eV off on average (7% of the gap). That missed our marks, but beat predicting no change between like cases. Against 24 measured levels of transition metals placed likewise, HSE06 was 0.18 eV off on average (13% of the gap). That passed our check. Against 9 measured levels in insulators, which are less surely assigned, HSE06 gave a value for 7, and was 0.54 eV off on average (8% of the insulator's calculated gap), mostly too low. That missed our marks, but beat predicting no change between like cases. Against 36 measured valence offsets at insulators, HSE06 was 0.73 eV off on average (36% of their size), mostly too low. That missed our marks, but beat predicting no change between like cases. HSE06's isotropic hyperfine couplings were a median of 22% from 9 measured ones. That missed our marks, but beat predicting no change between like cases. For Al₂O₃ on GaN(0001), the HSE06 barrier for holes from GaN into amorphous Al₂O₃, at its (0001) face, is 0.65 eV (60%) under the median of 5 laboratories' measurements, which span 1.4 eV. For Al₂O₃ on GaN(0001), the HSE06 barrier for holes from GaN into amorphous Al₂O₃, at its (000-1) face, is 0.56 eV (28%) under one laboratory's measurement. For Al₂O₃ on GaN(0001), the HSE06 barrier for electrons from GaN into amorphous Al₂O₃, at its (0001) face, is 0.40 eV (18%) under one laboratory's measurement. On Al₂O₃ on GaN(0001): The disorder of so small a cell leaves a built-in field of about 0.9 V/nm in the film, in HSE06, which shifts its levels with depth. The Al₂O₃ has partly ordered, following the crystal, with its O in five planes, so it is no true glass, though its band edges are taken as the glass's."], "members": [{"member": "F", "note": "At mid-gap HSE06 has the charge −1 when bare, and −1 with the passivant. The stack was built round an H atom at this site, so a larger passivant may have less room than one that was there as the insulator grew. In HSE06's charge −1 the passivant has left the defect's own atoms, and bonds to Al223 and Al226. In HSE06's charge −2 the passivant has left the defect's own atoms, and bonds to Al223 and Al226. With the passivant: In HSE06's charge −1 and −2 every held start rebonded, so that the defect left the site at which it was made, or spread into the glass. A level to a charge that stayed includes that rearrangement, which needn't be undone when the carrier returns.", "HSE06": 2.31, "HISS": 2.51, "r²SCAN": 2.66}, {"member": "H", "note": "At mid-gap HSE06 has the charge −1 when bare, and 0 with the passivant.", "HSE06": 4.56, "HISS": 4.6, "r²SCAN": 4.4}, {"member": "OH", "note": "At mid-gap HSE06 has the charge −1 when bare, and 0 with the passivant. The stack was built round an H atom at this site, so a larger passivant may have less room than one that was there as the insulator grew.", "HSE06": 1.85, "HISS": 1.84, "r²SCAN": 1.77}], "agreement": {"margin": 0.05, "all methods": {"on_each_member's_sign": {"agree": 3, "disagree": 0}, "on_each_pair's_order": {"agree": 3, "disagree": 0}}, "HISS against HSE06": {"on_each_member's_sign": {"agree": 3, "disagree": 0}, "on_each_pair's_order": {"agree": 3, "disagree": 0}, "mean_difference": 0.0767, "mean_absolute_difference_as_percent_of_the_mean_size": 2.9, "mean_absolute_difference_in_changes_between_members_as_percent_of_their_mean_size": 7.7}, "r²SCAN against HSE06": {"on_each_member's_sign": {"agree": 3, "disagree": 0}, "on_each_pair's_order": {"agree": 3, "disagree": 0}, "mean_difference": 0.0367, "mean_absolute_difference_as_percent_of_the_mean_size": 6.8, "mean_absolute_difference_in_changes_between_members_as_percent_of_their_mean_size": 18.8}}}, {"quantity": "the energy that passivation takes up, in eV, with atoms exchanged with their elements and the Fermi level at mid-gap in GaN", "methods_and_checks": ["Plane-wave PAW DFT, with waves that fade out about a cutoff of 510 eV and end at 561, the one k-point (¼, ¼, ¼) and 0.01 eV of Gaussian smearing. The meta-GGA r²SCAN and the screened hybrid HSE06 each relaxed all the atoms, at a fixed lattice. The learned potential PET-MAD proposed the forms. Each defect is in its lowest held charge, and a group such as OH is whole unless a note says otherwise. A layer's band edges are calculated apart, in the same functional on a k-mesh, and lined up by the potential at its inner atoms. They are the bulk material's, and lack a thin layer's confinement, though a monolayer's are those of the lone sheet. A crystal's have r²SCAN's shift from spin–orbit coupling, which nothing else has, and a glass's lie in the tails of its bands. Against 10 measured activation energies of H₂'s reaction with dangling bonds and of the H's loss, with zero-point terms, HSE06 was 0.35 eV off on average (16% of their size). That missed our marks, but beat predicting no change between like cases. The others' mean misses were: HISS 0.36 eV (17%), r²SCAN 0.39 eV (18%). At the Si and Ge of a channel, its barriers counted from H₂ in the gas were on average 0.33 eV too low (21%), and its energies to free an H atom 0.48 eV too high (18%). Some of the measured barriers count from H₂ dissolved in the oxide, which could move that first error by 0.1 eV (6%) either way. Those are all in Si, SiGe, SiC or SiO₂, and no other material's, passivant's or step's energy was checked. r²SCAN's anharmonic X–H stretches were on average 2.6% from 12 measured ones, some of them on free surfaces. That failed our check, as it did no better between like cases than predicting no change. Against 10 measured levels of dangling bonds at Si and SiC under SiO₂, HSE06 was 0.58 eV off on average (28% of the gap). That failed our check, as it did no better between like cases than predicting no change. On Si its +1/0 levels were on average 0.31 eV too low (28%), and its 0/−1 levels 0.13 eV too high (12%). On SiC those of a C adatom over a second-layer C, which may not be the measured centre, were 2.01 eV too high (62%). On the hollow site, which was tried afterwards, its +1/0 level was 0.43 eV too low (13%), and its 0/−1 level 0.92 eV too high (28%). Against 46 measured levels of main-group defects in bulk crystals, placed in the middle of such stacks' channels, HSE06 gave a value for 43, and was 0.13 eV off on average (7% of the gap). That missed our marks, but beat predicting no change between like cases. Against 24 measured levels of transition metals placed likewise, HSE06 was 0.18 eV off on average (13% of the gap). That passed our check. Against 9 measured levels in insulators, which are less surely assigned, HSE06 gave a value for 7, and was 0.54 eV off on average (8% of the insulator's calculated gap), mostly too low. That missed our marks, but beat predicting no change between like cases. Against 36 measured valence offsets at insulators, HSE06 was 0.73 eV off on average (36% of their size), mostly too low. That missed our marks, but beat predicting no change between like cases. HSE06's isotropic hyperfine couplings were a median of 22% from 9 measured ones. That missed our marks, but beat predicting no change between like cases. For Al₂O₃ on GaN(0001), the HSE06 barrier for holes from GaN into amorphous Al₂O₃, at its (0001) face, is 0.65 eV (60%) under the median of 5 laboratories' measurements, which span 1.4 eV. For Al₂O₃ on GaN(0001), the HSE06 barrier for holes from GaN into amorphous Al₂O₃, at its (000-1) face, is 0.56 eV (28%) under one laboratory's measurement. For Al₂O₃ on GaN(0001), the HSE06 barrier for electrons from GaN into amorphous Al₂O₃, at its (0001) face, is 0.40 eV (18%) under one laboratory's measurement. On Al₂O₃ on GaN(0001): The disorder of so small a cell leaves a built-in field of about 0.9 V/nm in the film, in HSE06, which shifts its levels with depth. The Al₂O₃ has partly ordered, following the crystal, with its O in five planes, so it is no true glass, though its band edges are taken as the glass's."], "members": [{"member": "F", "note": "At mid-gap HSE06 has the charge −1 when bare, and −1 with the passivant. The stack was built round an H atom at this site, so a larger passivant may have less room than one that was there as the insulator grew. In HSE06's charge −1 the passivant has left the defect's own atoms, and bonds to Al223 and Al226. In HSE06's charge −2 the passivant has left the defect's own atoms, and bonds to Al223 and Al226. With the passivant: In HSE06's charge −1 and −2 every held start rebonded, so that the defect left the site at which it was made, or spread into the glass. A level to a charge that stayed includes that rearrangement, which needn't be undone when the carrier returns.", "HSE06": -1.53, "HISS": -1.86, "r²SCAN": -1.81}, {"member": "H", "note": "At mid-gap HSE06 has the charge −1 when bare, and 0 with the passivant.", "HSE06": -2.3, "HISS": -2.34, "r²SCAN": -2.07}, {"member": "O in place of the N", "note": "At mid-gap HSE06 has the charge −1 when bare, and 0 with the passivant.", "HSE06": -4.19, "HISS": -4.25, "r²SCAN": -4.01}, {"member": "OH", "note": "At mid-gap HSE06 has the charge −1 when bare, and 0 with the passivant. The stack was built round an H atom at this site, so a larger passivant may have less room than one that was there as the insulator grew.", "HSE06": -1.46, "HISS": -1.61, "r²SCAN": -1.32}, {"member": "S in place of the N", "note": "At mid-gap HSE06 has the charge −1 when bare, and 0 with the passivant.", "HSE06": -1.77, "HISS": -1.85, "r²SCAN": -1.49}, {"member": "Se in place of the N", "note": "At mid-gap HSE06 has the charge −1 when bare, and 0 with the passivant.", "HSE06": -1.07, "HISS": -1.15, "r²SCAN": -0.76}], "agreement": {"margin": 0.05, "all methods": {"on_each_member's_sign": {"agree": 6, "disagree": 0}, "on_each_pair's_order": {"agree": 14, "disagree": 1}}, "HISS against HSE06": {"on_each_member's_sign": {"agree": 6, "disagree": 0}, "on_each_pair's_order": {"agree": 14, "disagree": 0, "too_close_to_tell": 1}, "mean_difference": -0.123, "mean_absolute_difference_as_percent_of_the_mean_size": 6.0, "mean_absolute_difference_in_changes_between_members_as_percent_of_their_mean_size": 9.4}, "r²SCAN against HSE06": {"on_each_member's_sign": {"agree": 6, "disagree": 0}, "on_each_pair's_order": {"agree": 14, "disagree": 1}, "mean_difference": 0.143, "mean_absolute_difference_as_percent_of_the_mean_size": 11.5, "mean_absolute_difference_in_changes_between_members_as_percent_of_their_mean_size": 18.6}}}]}